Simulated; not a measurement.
{"formula": "Mg6CdZnO8", "space_group": "P4/mmm", "property": "point defect", "of": {"defect": "N on O's site", "site": ["O", "2f", 0, 0.5, 0]}, "method": {"name": "DD-RSH-CAM supercell at one k-point, with the atoms held where r²SCAN left them after a search in PBEsol, and corrected for its size", "program": "VASP 6.6.1, with our DFT code for the band gap and the permittivities, and pydefect 0.10.1 for the correction", "known_error": "Four deep acceptors' levels were 0.4 to 1.2 eV deeper than measured."}, "notes": ["VASP then ran DD-RSH-CAM on four of the defect's structures and on the perfect cell, with the atoms held. Those are the states that were stable in r²SCAN or might become so, and the hybrid hasn't tested any other charge. The valence-band top is the perfect cell's highest level, moved by r²SCAN's step from its k-point to the true top, and the gap of 4.6 eV is DD-RSH-CAM's by our DFT code. DD-RSH-CAM's share of exact exchange falls from 100% at short range to 28% at long range, which is the inverse of the crystal's electronic permittivity, and is half way between at 0.3 Å.", "Only the nearest neighbours are listed, so longer bonds may be left out.", "In our tests on nine oxides of Zn, Cd or main-group metals, DD-RSH-CAM's gap was always wider than the measured one, by 0.7 eV on average. So this gap may be too wide, and levels may lie nearer one edge or both than is given.", "The remaining notes are on the crystal's structure and ground state.", "The gap of an oxide of Zn, Cd, In or tetravalent Sn in r²SCAN is often half the real one."], "caution": "Some of these results are doubtful; see the notes after them.", "values": {"host_band_gap_eV": 4.59, "stable_charges": [0, -1], "further_charges_may_be_stable": true, "transition_levels": [{"charges": "0/-1", "above_valence_band_eV": 1.91, "below_conduction_band_eV": 2.68}]}, "structure": {"cell": {"a": 4.32, "c": 8.57}, "sites": [["Mg", "1a", 0, 0, 0], ["Mg", "1b", 0, 0, 0.5], ["Mg", "4i", 0, 0.5, 0.2565], ["Cd", "1c", 0.5, 0.5, 0], ["Zn", "1d", 0.5, 0.5, 0.5], ["O", "2e", 0, 0.5, 0.5], ["O", "2f", 0, 0.5, 0], ["O", "2g", 0, 0, 0.25], ["O", "2h", 0.5, 0.5, 0.2651]], "relaxed_in": "r²SCAN", "starting_structure": "a calculated one from the Materials Project"}, "ground_state": {"method": "r²SCAN", "program": "our DFT code", "energy_above_hull_meV_per_atom": 79, "magnetic_order": "none"}, "notes_on_the_results": {"notes": ["Charges from +1 to −1 were calculated, in a supercell of 80 atoms whose images lie 9.6 Å apart. There, at one mean-value k-point, away from Γ, VASP relaxed nine defect structures with PBEsol, and then, with r²SCAN, the best at each charge that the defect held. A relaxation stops, often at its first step in the second functional, once it is predicted to gain under 4 meV more in the first or 8 meV in the second, and that gain is counted. One that runs out of steps may have up to 50 meV left. The size correction (after Kumagai and Oba) uses a static permittivity of 12.9 to 15.3 by axis. Of three sites it is on the one that is lowest at a charge of −1, by 0.03 and 0.13 eV in PBEsol. Its other charges were started only there, and on another site its levels may differ. Of the four sites that O has, only three were calculated.", "A charge of +1 isn't counted, since its last carriers may belong to the host, and stay near the defect only in so small a cell. But it may be a real state of the defect.", "As the Fermi level rises through the gap, the defect's charge seems to go from +1 to 0, then −1. (+1/0) isn't settled, and came out 0.13 eV above the valence-band top and 4.46 eV below the conduction-band bottom. (0/−1) lies 1.91 eV above the valence-band top and 2.68 eV below the conduction-band bottom.", "Counting from the valence-band top, the study from r²SCAN's energies, in HSE06's gap of 3.0 eV, has (0/−1) at 1.14 eV. That puts (0/−1) 1.83 eV below HSE06's conduction-band bottom.", "At a charge of −1, it has 2 Cd at 2.10 Å and 4 Mg at 2.12 to 2.15 Å, where O had 4 Mg at 2.16 to 2.20 Å and 2 Cd at 2.16 Å. At a charge of 0, with one unpaired electron and 47% of the atoms' spin on one N, it has 2 Cd at 2.14 Å and 4 Mg at 2.16 to 2.19 Å, where O had 4 Mg at 2.16 to 2.20 Å and 2 Cd at 2.16 Å. At a charge of +1, it has 2 Cd at 2.12 Å and 4 Mg at 2.16 to 2.20 Å, where O had 4 Mg at 2.16 to 2.20 Å and 2 Cd at 2.16 Å.", "At a charge of +1, DD-RSH-CAM leaves a force of 0.7 eV/Å, net of any in the perfect cell, on an atom, so that state might gain up to some tenths of an eV by relaxing.", "Another form of this crystal is 1 meV per atom lower, so this one may be unstable to a distortion that this supercell can't hold."]}, "run_times": {"this_property": ["Our DFT code, r²SCAN DFPT permittivity and Born charges with their ground state (16 atoms, 64 k-points, further k-points of its own for the field's response): 20 s on 16 vCPUs (AMD EPYC).", "Our DFT code, RPA@r²SCAN dielectric matrix at one q-point with its ground state (16 atoms, 4 k-points, 667 empty bands, 150 eV screening cutoff): 23 s on 16 vCPUs (Intel Xeon).", "Our DFT code, DD-RSH-CAM single point (16 atoms, 64 k-points): 66 s on 16 vCPUs (Intel Xeon).", "Our DFT code, r²SCAN single point (16 atoms, 64 k-points): 8 s on 4 vCPUs (Intel Xeon).", "Our DFT code, HSE06 single point (16 atoms, 64 k-points): 21 s on 16 vCPUs (Intel Xeon).", "Our DFT code, r²SCAN single point with band energies (16 atoms, 128 k-points, bands at 4 k-points): 10 s on 4 vCPUs (Intel Xeon).", "Our DFT code, r²SCAN DFPT Γ-point phonons, permittivity and Born charges with their ground state (16 atoms, 64 k-points, further k-points of its own for the field's response): 37 s on 16 vCPUs (AMD EPYC).", "pydefect, finite-size charge corrections, 16 runs: 2 to 4 s each on 4 vCPUs, summing to 41 s.", "Its runs, timed or not, include those on the perfect crystal, and the semilocal search for the defect's structures."]}}